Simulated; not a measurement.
{"step": "CH3CH2CH2* → CH3CH2CH* + H*", "face": "Al₃Ti(110)", "about": "Part of a network of reactions for the thermal atomic layer deposition of Al3Ti on itself. The slab was cut from the crystal at rev-vdW-DF2's lattice (a = 3.833, c = 8.610 Å), and is 8.1 Å thick, with its lowest 57% of atoms held and Al outermost. In rev-vdW-DF2 it had the lowest surface energy of 23 endings of 9 low-index faces that aren't polar, each in its smallest cell, at chemical potentials midway between those of the film's equilibria with its two neighbouring solids. In rev-vdW-DF2's tests of this slab with Cl, CO and an adatom, a finer k-mesh than the energies' moved an energy of adsorption by up to 0.03 eV (1.9%), a wider cell (where the site was the same) by 0.007 eV (0.5%), and more held layers by 0.07 eV (4.5%), where the percentages are of those energies' mean size.", "method": "Plane-wave PAW DFT in our DFT code. rev-vdW-DF2 made the structures and vibrations, from starts that learned potentials proposed, and r²SCAN+rVV10, optB88-vdW and RPBE are single points on those structures. optB88-vdW is close kin to rev-vdW-DF2, so their agreement shows little, and RPBE has no dispersion, so it binds large fragments too weakly. A star marks what is adsorbed. Each fragment is alone in its cell on a clean face, where a film that grows is crowded and rough. Energies are electronic, with no zero-point energy unless they say so. The slab is Al66Ti18, with its lowest 48 atoms held, in a cell of 1.40 nm² by 25 Å, with a dipole correction. Its k-mesh is 2×2 shifted for structures and 3×3 shifted for energies, which are extrapolated from a Gaussian smearing of 0.2 eV. Each energy had a search for lower electronic states. rev-vdW-DF2's also tested for a magnet, and the other methods have spin only where it found one. Wavenumbers are with the slab held still, so by the reduced mass the stretch of a bond to one of its atoms is too low, by up to about half where that atom is much the lighter. Reactants and products are each at their lowest found, and apart, from runs that aren't among those timed here. Atoms count as bonded within 1.22 times the sum of their covalent radii plus 0.1 Å, and hollows of different stacking aren't told apart.", "search": "The learned potential PET-MAD began 18 scans and 40 guesses with the bonds half made, and refined the lowest, which it also tried at 24 other places. Another learned potential climbed from 32 copies of the lowest tops. DFT tried 3 of the lowest paths, and a lower one may exist. Moves between sites and conformers are taken to be faster than the step. One calculator jumped between all these structures, which is the likely cause of any warning on its trajectory's energy.", "known_errors": ["Against 15 barriers of small molecules on Ru, Rh, Ir and NiAl, derived from measurements (three are those of functionals that match molecular beams, one of them RPBE), the mean absolute error was 0.41 eV (46% of the mean size) in rev-vdW-DF2, 0.50 (55%) in r²SCAN+rVV10, 0.35 (39%) in optB88-vdW and 0.16 (18%) in RPBE. On average rev-vdW-DF2 put the 7 from the gas 0.56 eV (77%) too low, the 5 splittings on the surface 0.29 eV (31%) too low and the 3 recombinations 0.28 eV (22%) too high. In rev-vdW-DF2, 29 differences between them of over 0.2 eV (0.87 on average) were 58% off, and 86% had the right sign. So rev-vdW-DF2 missed our pass mark (0.2 eV and 25%, with differences under 50% off and 85% right in sign). RPBE met it. Trends between faces are barely tested. No measured case had a halogen, a precursor or a large ligand, or was on Mo or a silicide.", "A random 162 steps were searched again on PET-MAD alone, about three times as hard and from another seed. In rev-vdW-DF2 its top was over 0.1 eV lower (about 14% of a typical barrier) in 24, and that much higher in 11. Only 10 of the lower ones were converged saddles that lead to the products, and those were at most 0.5 eV lower.", "As a test of the program alone, VASP made r²SCAN+rVV10 single points on the same structures for 1099 steps of smaller fragments without spin. Its barriers differed from our DFT code's by a mean 0.004 eV (0.6% of their mean size), and by at most 0.03."], "outcome": "The top is a saddle that was converged on DFT's forces, with a negative curvature along its mode. DFT relaxations from its two sides gave the structures before and after it. Those could stop at 0.05 eV/Å, so either may be a shelf and no true minimum.", "top_above_the_reactants_eV": {"rev-vdW-DF2": 1.0, "r²SCAN+rVV10": 0.98, "optB88-vdW": 1.11, "RPBE": 1.31, "range": "0.33 eV, 30% of their mean size (0.13 eV without RPBE)"}, "reaction_energy_eV": {"rev-vdW-DF2": 0.2, "r²SCAN+rVV10": 0.19, "optB88-vdW": 0.23, "RPBE": 0.53, "range": "0.34 eV, 118% of their mean size (0.04 eV without RPBE)", "signs": "agree"}, "rates": {"about": "By transition-state theory, at kT/h over the highest in free energy of the top and the two sides, with no tunnelling, diffusion or count of equivalent paths. Where two fragments meet, a constant is per site, and is to be multiplied by both coverages. The adsorbate's atoms vibrate harmonically on a rigid slab, with imaginary modes and those under 50 cm⁻¹ raised to that, which understates the entropy of what is loosely bound.", "°C": [200, 300, 400], "forward": {"rev-vdW-DF2_zero_point_change_to_the_top_eV": -0.19, "rev-vdW-DF2_prefactor_over_the_top_at_300_°C_per_s": "2.3e+12", "log10_rate_constant_per_s": {"rev-vdW-DF2": [3.7, 5.2, 6.4], "r²SCAN+rVV10": [3.9, 5.4, 6.5], "optB88-vdW": [2.5, 4.3, 5.5], "RPBE": [0.4, 2.6, 4.1], "range": [3.5, 2.8, 2.4], "range_without_RPBE": [1.4, 1.1, 1.0]}}, "backward": {"rev-vdW-DF2_zero_point_change_to_the_top_eV": -0.05, "rev-vdW-DF2_prefactor_over_the_top_at_300_°C_per_s": "1.1e+13", "log10_rate_constant_per_s": {"rev-vdW-DF2": [4.9, 6.4, 7.4], "r²SCAN+rVV10": [5.0, 6.5, 7.5], "optB88-vdW": [4.0, 5.7, 6.8], "RPBE": [5.1, 6.6, 7.6], "range": [1.1, 0.9, 0.8], "range_without_RPBE": [1.0, 0.8, 0.7]}}}, "in_rev-vdW-DF2": {"apart": {"CH3CH2CH2*": "C to 1 Al", "CH3CH2CH*": "C to 2 Al and 1 Ti; H to 1 Ti", "H*": "H to 2 Al and 1 Ti"}, "along_the_path": {"before": {"eV_against_the_top_on_the_structures_mesh": -1.03, "parting_C1–H3_Å": 1.1, "bonded": "C to 1 Al"}, "top": {"eV_against_the_top_on_the_structures_mesh": 0.0, "parting_C1–H3_Å": 1.7, "bonded": "C to 2 Al and 1 Ti; H to 1 Al; H to 1 Al and 1 Ti"}, "after": {"eV_against_the_top_on_the_structures_mesh": -0.78, "parting_C1–H3_Å": 3.26, "bonded": "C to 2 Al; H to 2 Al and 1 Ti"}}, "at_the_top": {"bonds_to_the_slab_Å": {"C1–Al(s)": [2.04, 2.18], "C1–Ti(s)": [2.45], "H2–Al(s)": [1.92], "H3–Ti(s)": [1.85], "H3–Al(s)": [1.94]}, "own_bonds_Å": {"C1–C4": 1.55, "C4–C7": 1.53}, "bader_charge_e": -1.71, "bader_charges_e": {"C1": -1.16, "C4": 0.06, "C7": 0.03}, "work_function_eV": {"clean": 4.3, "with_it": 4.04}, "d_band_centre_of_the_bonded_atoms_when_clean_eV": 1.23, "largest_move_of_a_slab_atom_Å": 0.12, "wavenumbers_cm-1": "791i 65 76 121 173 237 285 375 457 506 741 774 860 1005 1030 1046 1230 1269 1360 1367 1410 1423 1440 1445 2572 2850 2918 2932 2993 3003", "structure_Å": "C1 0.00 0.00 1.04; H2 0.97 0.28 1.57; H3 0.66 -1.48 0.53; C4 -0.77 -0.59 2.25; H5 -0.27 -1.53 2.57; H6 -1.78 -0.89 1.92; C7 -0.88 0.36 3.44; H8 -1.43 1.27 3.18; H9 -1.40 -0.13 4.28; H10 0.12 0.67 3.80; Ti(s) 0.07 -1.05 -1.17; Al(s) 1.46 1.18 -0.06; Al(s) -1.33 1.19 0.05; Al(s) 1.39 -3.19 -0.01"}}, "run_times": ["a search for a fragment's poses with the learned potential PET-MAD (94 atoms): 423 s on 16 vCPUs (AMD EPYC).", "a search for a step's saddles with the learned potential PET-MAD (94 atoms): 706 s on 16 vCPUs (AMD EPYC).", "rev-vdW-DF2 search for a saddle and its ends in our DFT code, with the learned potential PET-MAD choosing the steps (94 atoms): 5,533 s on 16 vCPUs (Intel Xeon).", "rev-vdW-DF2 relaxation of a slab in our DFT code (84 atoms): 22 s on 16 vCPUs (AMD EPYC).", "rev-vdW-DF2 single point on a slab in our DFT code, with a search for lower electronic states, 3 runs (84 to 94 atoms): 16 to 390 s each on 16 vCPUs (AMD EPYC, Intel Xeon).", "r²SCAN+rVV10 single point on a slab in our DFT code, with a search for lower electronic states, 2 runs (84 to 94 atoms): 87 to 102 s each on 16 vCPUs (AMD EPYC).", "optB88-vdW single point on a slab in our DFT code, with a search for lower electronic states, 2 runs (84 to 94 atoms): 23 to 55 s each on 16 vCPUs (AMD EPYC).", "RPBE single point on a slab in our DFT code, with a search for lower electronic states, 2 runs (84 to 94 atoms): 21 to 96 s each on 16 vCPUs (AMD EPYC, Intel Xeon).", "searches for saddles and their ends with a learned potential, and not DFT (94 atoms): 7 s on one shared H100.", "rev-vdW-DF2 force constants of an adsorbate by finite differences in our DFT code, 2 runs (94 atoms): 386 to 764 s each on 16 vCPUs (AMD EPYC, Intel Xeon)."]}